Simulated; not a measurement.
{"formula": "InP", "space_group": "F-43m", "property": "point defect", "of": {"defect": "Hf on In's site"}, "method": {"name": "HSE06 supercell at one k-point, with the atoms relaxed from where r²SCAN+rVV10 left them after a search in PBEsol, and corrected for its size, with r²SCAN+rVV10's changes of energy in a larger supercell of 128 atoms", "program": "VASP 6.6.1, with our DFT code for the band gap and the permittivities, and pydefect 0.10.1 for the correction", "known_error": "Twenty donors' levels were 0.13 eV from measured ones on average, but the eight deeper than 0.1 eV were 0.3 off and the worst 1.2; those tests had no larger supercell and no relaxation in the hybrid. This method failed a later check on impurities of many sorts, though it would have passed without the cases in Ge. It missed 11 of 52 measured levels, and we allowed at most a fifth. With each missed one put at a band edge, it was off by 17% of the gap on average, and a guess of mid-gap by 24%. That leaves out 54 more, which it hadn't settled or hadn't been run for. Of the 33 in hosts other than Ge it missed 2, and was off by 9%, against that guess's 24%."}, "notes": ["Charges from +1 to −3 were calculated, in a supercell of 54 atoms whose images lie 12.5 Å apart. There, at one mean-value k-point, away from Γ, VASP relaxed 22 defect structures with PBEsol, and then, with r²SCAN+rVV10, the best at each charge that the defect held. A relaxation stops, often at its first step in the second functional, once it is predicted to gain under 4 meV more in the first or 8 meV in the second, and that gain is counted. One that runs out of steps may have up to 50 meV left. The size correction (after Kumagai and Oba) uses a static permittivity of 12.5.", "Where Hf has a partly filled d or f shell, its levels are less sure, since its starting structures and spins come from semilocal functionals, and a hybrid too can misplace such a shell.", "Only the nearest neighbours are listed, so longer bonds may be left out.", "A shallow level's depth isn't the hybrid's own, since the model takes its mass and permittivity from the study in r²SCAN.", "Spin–orbit coupling is left out, though it is strong in the 5d shell of Hf, so any level or spin that involves that shell is less sure."], "caution": "The crystal's structure or ground state is in some doubt; see the notes after the results.", "values": {"host_band_gap_eV": 1.42, "stable_charges": [1, 0], "transition_levels": [{"charges": "+1/0", "above_valence_band_eV": 1.42, "below_conduction_band_eV": 0.0, "kind": "shallow donor"}]}, "structure": {"cell": {"a": 5.886}, "sites": [["In", "4a", 0, 0, 0], ["P", "4c", 0.25, 0.25, 0.25]], "relaxed_in": "r²SCAN+rVV10", "starting_structure": "a measured one from the Crystallography Open Database"}, "ground_state": {"method": "r²SCAN+rVV10", "program": "our DFT code", "energy_above_hull_meV_per_atom": 0, "magnetic_order": "none"}, "notes_on_the_results": {"notes": ["VASP then relaxed the perfect cell and five of the defect's structures in HSE06, on the same lattice but without dispersion forces. The perfect cell's atoms hardly moved. The valence-band top is the perfect cell's highest level, moved by r²SCAN's step from its k-point to the true top, and the gap of 1.4 eV is HSE06's by our DFT code.", "With r²SCAN+rVV10, VASP also relaxed the states that are stable or nearly so in a larger supercell, of 128 atoms whose images lie 16.6 Å apart, and corrected them likewise. That changed their energies by +0.01 eV at +1 and +0.03 eV at 0. HSE06 wasn't run in that cell, and its energies at those charges are given the same changes.", "As the Fermi level rises through the gap, the defect's charge goes from +1 to 0. (+1/0) is shallow: no deeper state of its electron was found, and a hydrogen-like model with a calculated band mass of 0.097 free-electron masses binds it by under 0.01 eV. No negative state was found to be stable in the gap.", "Counting from the valence-band top, the study from r²SCAN+rVV10's energies, in the same gap, has (+1/0) shallow, under 0.01 eV from the conduction-band bottom by a hydrogen-like model.", "At a charge of +1, it has 4 P at 2.52 Å, where In had 4 P at 2.55 Å.", "The defect's own relaxation in HSE06 gained 0.00 eV at +1, 0.00 eV at 0, 0.00 eV at −1, 0.00 eV at −2 and 0.14 eV at −3.", "The functionals r²SCAN+rVV10, HSE06 and DD-RSH-CAM agree that this defect can turn positive (a donor level), and that it is stable at a charge of +1 and 0. A level counts here however deep it is, and needn't dope the crystal. The one level that can be compared is (+1/0): r²SCAN+rVV10, HSE06 and DD-RSH-CAM make it shallow by the same hydrogen-like model, and differ by 1% of the gap. These results aren't independent: each hybrid starts from r²SCAN+rVV10's structures and spins and tries no other charge, and r²SCAN+rVV10 takes HSE06's band edges.", "Across a series of dopants on In's site in this crystal, r²SCAN+rVV10, HSE06 and DD-RSH-CAM mostly agree on the trend of the levels that all three give as values. Among 12 dopants, 31 pairs of those levels have the same charges and lie at least 5% of the gap apart in some functional, and all three put 28 of these pairs in the same order. That leaves out any level that one of them doesn't settle, on which they may agree less. On whether a dopant can turn positive, negative, both or neither anywhere in the gap, they agree for 19 of the 21 whose stable charges all three give.", "The remaining notes are on the crystal's structure and ground state.", "At its size, the gap in r²SCAN+rVV10 is typically 20 to 40% too narrow, by our tests, and can be under half the real one."]}, "run_times": {"this_property": ["Our DFT code, r²SCAN single point, 2 runs (2 atoms): 2 s (6×6×6 k-mesh) and 3 s (9×9×9 k-mesh) on 4 vCPUs (Intel Xeon).", "Our DFT code, r²SCAN single point with band energies, 3 runs (2 atoms): from 4 s (7×7×7 k-mesh, bands at 4 k-points) to 7 s (6×6×6 k-mesh, bands at 45 k-points) on 4 vCPUs, summing to 17 s.", "Our DFT code, HSE06 single point with band energies (2 atoms, 7×7×7 k-mesh, bands at 2 k-points): 11 s on 16 vCPUs (AMD EPYC).", "Our DFT code, r²SCAN DFPT Γ-point phonons, permittivity and Born charges with their ground state (2 atoms, 432 k-points, 2,000-point k-mesh for the density and further k-points of its own for the field's response): 14 s on 4 vCPUs (AMD EPYC).", "pydefect, finite-size charge corrections, 36 runs: 2 to 3 s each on 4 vCPUs (AMD EPYC), summing to 97 s.", "Its runs, timed or not, include those on the perfect crystal, and the semilocal search for the defect's structures."]}}